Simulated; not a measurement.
{"formula": "Y3Mg3Rh2Au", "space_group": "P-62m", "property": "plasma frequency and Fermi velocity", "method": {"name": "r²SCAN", "program": "The DFT code and BoltzTraP2 26.3.1", "known_error": "In our tests on 28 metals, its plasma frequencies missed the measured ones by 13% in the median and were mostly too high, most of all in the magnets Fe and FeSn, at 1.7 and 2.6 times the measured."}, "notes": ["BoltzTraP2 interpolated the bands from 612 irreducible k-points. The sums over the Fermi surface are at 300 K, without spin–orbit coupling. The plasma frequency is Drude's, unscreened. All electrons are taken to have one mean free path λ, which isn't calculated. Correlations that make electrons heavier are left out."], "values": {"plasma_frequency_eV": 3.31, "rms_fermi_velocity_1e5_m_per_s": 4.04, "resistivity_times_mean_free_path_1e-16_ohm_m2": 20.2, "lowest_plasma_frequency_eV": 2.76, "highest_plasma_frequency_eV": 4.21, "resistivity_times_mean_free_path_along_best_axis_1e-16_ohm_m2": 12.1, "resistivity_times_mean_free_path_along_worst_axis_1e-16_ohm_m2": 30.5}, "structure": {"cell": {"a": 7.406, "c": 4.021}, "sites": [["Y", "3f", 0.4166, 0, 0], ["Mg", "3g", 0.7484, 0, 0.5], ["Rh", "2d", "1/3", "2/3", 0.5], ["Au", "1a", 0, 0, 0]], "relaxed_in": "r²SCAN", "starting_structure": "a calculated one from the Open Quantum Materials Database"}, "ground_state": {"method": "r²SCAN", "program": "dft", "energy_above_hull_meV_per_atom": 15, "magnetic_order": "none"}, "notes_on_the_results": {"notes": ["The plasma frequency is 2.76 eV in the ab plane and 4.21 along c, with a root mean square of 3.31. On their own k-mesh, these sums have 0.55 states per eV and atom at the Fermi level.", "The resistivity times λ is 30.5 × 10⁻¹⁶ Ω m² in the ab plane and 12.1 along c, with a harmonic mean of 20.2."]}, "run_times": {"this_property": ["r²SCAN single point with band energies, 2 runs (9 atoms, 270 k-points): 21 s (bands at 56 k-points) and 26 s (bands at 108 k-points) on 4 vCPUs (AMD EPYC).", "r²SCAN single point with band energies, 5 runs (9 atoms, 270 k-points): from 15 s (bands at 252 k-points) to 26 s (bands at 320 k-points) on 16 vCPUs (AMD EPYC), summing to 1.9 min.", "BoltzTraP2, band interpolation and Boltzmann transport, 4 runs (9 atoms, 6 bands): from 5 s (108 irreducible k-points) to 9 s (612 irreducible k-points) on 4 vCPUs (AMD EPYC), summing to 26 s.", "Together these used 35 vCPU-minutes."]}}